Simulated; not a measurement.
{"formula": "Y3FeAl3Sn2", "space_group": "P-62m", "property": "electric field gradients and quadrupole couplings", "method": {"name": "r²SCAN", "program": "dft", "known_error": "These runs use the DFT code's usual PAW data, as the ground state did."}, "notes": ["The gradients are for atoms at rest. Vzz is the tensor's principal value of largest size. A coupling is the size of eQVzz/h, for the isotope's tabulated quadrupole moment Q (Stone, IAEA, INDC(NDS)-0833, 2021).", "Spin–orbit coupling is left out, which can move the gradients at and beside Sn. In our tests it moved some heavy elements' by next to nothing, and Bi's in Bi₂Se₃ by over half.", "The gradients are those of the magnetic state, whose order, uneven filling of the orbitals or slight distortion can give a site a gradient or an asymmetry that the structure's symmetry forbids. Where it makes a site's atoms differ, the largest is given. An NQR line leaves out the hyperfine field of that order, which would split it.", "The remaining notes are on the crystal's structure and ground state.", "r²SCAN puts the magnetic metals Cr, Fe and Co too low in energy beside many of their compounds, so one that has been made can seem unstable, most of all where that element is among its competing phases.", "r²SCAN can give a metal moments that are too large, or that the real one lacks, and can choose the wrong order."], "caution": "Some of these results are doubtful; see the notes after them.", "values": {"sites": {"Y": {"Vzz_1e21_V_per_m2": -1.43, "asymmetry": 0.94}, "Fe": {"Vzz_1e21_V_per_m2": -2.04, "asymmetry": 0.0}, "Al": {"Vzz_1e21_V_per_m2": -2.62, "asymmetry": 0.14, "Vzz_axis": "along c", "isotope": "27Al", "quadrupole_coupling_size_MHz": 9.28, "highest_NQR_line_MHz": 2.77}, "Sn": {"Vzz_1e21_V_per_m2": -12.8, "asymmetry": 0.0}}}, "structure": {"cell": {"a": 7.255, "c": 4.29}, "sites": [["Y", "3f", 0.3904, 0, 0], ["Fe", "1a", 0, 0, 0], ["Al", "3g", 0.7838, 0, 0.5], ["Sn", "2d", "1/3", "2/3", 0.5]], "relaxed_in": "r²SCAN", "starting_structure": "a calculated one from the Alexandria database"}, "ground_state": {"method": "r²SCAN", "program": "dft", "energy_above_hull_meV_per_atom": 64, "magnetic_order": "antiferromagnetic"}, "notes_on_the_results": {"notes": ["By Löwdin's projections in the DFT code, Al's p orbital along the axis of Vzz holds 0.94 electrons, and the two across it 0.70 each on average. These counts move charge from anions to cations, so they compare only between sites with like neighbours, and to about 0.03 electron. In our tests such counts followed large changes of a gradient, but not always those of about 10%.", "At Y, Fe and Sn, a coarser mesh of k-points may change the gradient by up to a quarter, or by 0.04 × 10²¹ V/m² where it is small.", "Where the asymmetry is near 1, Vzz's sign and axis say little."]}, "run_times": {"this_property": ["r²SCAN single point with electric field gradients (18 atoms, 648 k-points, spin-polarised): 3.0 min on 4 vCPUs (Intel Xeon).", "r²SCAN single point with electric field gradients on a coarser k-mesh as a check (18 atoms, 294 k-points, spin-polarised): 4.0 min on 4 vCPUs (Intel Xeon).", "r²SCAN single point (18 atoms, 5×5×5 k-mesh, spin-polarised): 22 s on 16 vCPUs (AMD EPYC).", "Together these used 34 vCPU-minutes."]}}